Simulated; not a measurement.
{"formula": "Ti12PtIn3", "space_group": "P4/mmm", "property": "Bader charges", "method": {"name": "r²SCAN, with Bader's analysis of the density", "program": "our DFT code", "known_error": "In our tests on over 100 crystals, our DFT code's and VASP's mean charges of an element differed by 0.01 e in the median, and by about 0.3 e at most, in perchlorates, where our DFT code's match a calculation with all the electrons."}, "notes": ["Sites are numbered by element in the order of the structure's list, and are given only where an element's atoms differ by 0.05 e or more.", "A Bader charge is not an oxidation state: in a salt it's usually smaller, and in an alloy it also counts how the atoms share the space.", "Our own script averages the atoms' charges, and gives any maximum of the density on a bond between two like atoms of a non-metal or metalloid to those atoms.", "Electrons between the atoms, as in an electride, count as an atom's unless the density has a maximum there.", "The values leave out spin–orbit coupling.", "The remaining notes are on the crystal's structure and ground state.", "r²SCAN can give a metal moments that are too large, or that the real one lacks, and can choose the wrong order."], "values": {"mean_charges_e": {"Ti": 0.66, "Pt": -2.83, "In": -1.71}, "charges_of_unlike_sites_e": {"Ti1": 0.62, "Ti2": 0.55, "Ti3": 0.61, "Ti4": 0.81, "Ti5": 0.59}, "mean_basin_volumes_Å3": {"Ti": 14.6, "Pt": 28.5, "In": 28.3}}, "structure": {"cell": {"a": 4.236, "c": 16.118}, "sites": [["Ti", "1a", 0, 0, 0], ["Ti", "1b", 0, 0, 0.5], ["Ti", "2g", 0, 0, 0.2389], ["Ti", "4i", 0, 0.5, 0.1117], ["Ti", "4i", 0, 0.5, 0.3702], ["Pt", "1c", 0.5, 0.5, 0], ["In", "1d", 0.5, 0.5, 0.5], ["In", "2h", 0.5, 0.5, 0.2425]], "relaxed_in": "r²SCAN", "starting_structure": "a calculated one from the Alexandria database"}, "ground_state": {"method": "r²SCAN", "program": "our DFT code", "energy_above_hull_meV_per_atom": 43, "magnetic_order": "ferromagnetic"}, "run_times": {"this_property": ["Our DFT code, r²SCAN single point with Bader charges (16 atoms, 968 k-points, spin-polarised): 73 s on 16 vCPUs (AMD EPYC)."]}}